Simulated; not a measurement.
{"formula": "SrCa2SnSe4", "space_group": "P2/m", "property": "orbital make-up of the electronic states", "method": {"name": "r²SCAN+rVV10, with Löwdin's projections of the states", "program": "our DFT code", "known_error": "In our tests on 61 crystals, our DFT code and VASP agreed within 0.05 eV on a centre and 1 point on a share nine times in ten, but another choice of orbitals often changes a share by 10 to 60% of itself, and typically moves a centre by 0.1 eV, or by 0.3 for an early metal's d and 0.7 for a metal's p."}, "notes": ["Our DFT code projects the states on free atoms' orbitals, made orthogonal by Löwdin's method, and our own script averages over energy, so counts and shares are approximate.", "A shell's centre is the mean energy of the middle 80% of its filled states, over all its element's atoms, and its marks are the means around their 10% and 90% points. Its count includes its share of the bonds, so a formally empty shell has one too.", "Energies are from the valence-band top, and states are counted down to −17 eV. A shell may have gaps between its marks, so its centre is a mean and needn't be a level. Weight in a distant band can pull a mark far out, and the centre too.", "The shares of the highest filled and the lowest empty state are means over any states that are degenerate with them. Those within 0.3 eV can differ, since a flatter band nearby can outweigh that state.", "The rest of the states lies in shells that aren't named, such as most elements' outer s, or in no orbital, as between the atoms. Most metals' empty p shells aren't projected on, so their neighbours' counts and shares take in part of that weight.", "The empty d shells of Sr and Ca are projected on for the shares, and not for the counts.", "The d shells of Sr and Ca are wide enough to take in part of the neighbours' states, so their weight in the filled states can be too high.", "These states are calculated without spin–orbit coupling, which would split Se 4p and Sn 5p.", "The remaining notes are on the crystal's structure and ground state.", "The gap in r²SCAN+rVV10 is typically 20 to 30% too narrow, by our tests."], "values": {"filled_shells": {"Sn 5s": {"electrons_per_atom": 1.9, "centre_eV": -5.37, "lower_mark_eV": -7.8, "upper_mark_eV": -0.4}, "Sn 5p": {"electrons_per_atom": 1.7, "centre_eV": null, "lower_mark_eV": null, "upper_mark_eV": -2.2}, "Se 4p": {"electrons_per_atom": 5.2, "centre_eV": -2.2, "lower_mark_eV": -3.6, "upper_mark_eV": -1.1}}, "shares_within_0.3_eV_of_the_valence_band_top_percent": {"Se 4p": 59, "Sn 5s": 26, "Ca 3d": 9, "Sr 4d": 3, "Sn 5p": 1, "the rest": 3}, "shares_within_0.3_eV_of_the_conduction_band_bottom_percent": {"Ca 3d": 31, "Sn 5p": 26, "Sr 4d": 19, "Se 4p": 6, "the rest": 18}, "shares_of_the_highest_filled_state_percent": {"Se 4p": 61, "Sn 5s": 29, "Sr 4d": 7, "the rest": 3}, "shares_of_the_lowest_empty_state_percent": {"Sn 5p": 52, "Ca 3d": 7, "Se 4p": 7, "Sr 4d": 1, "the rest": 32}}, "structure": {"cell": {"a": 7.366, "b": 4.256, "c": 7.42, "beta": 109.37}, "sites": [["Sr", "1a", 0, 0, 0], ["Ca", "1f", 0, 0.5, 0.5], ["Ca", "1g", 0.5, 0, 0.5], ["Sn", "1e", 0.5, 0.5, 0], ["Se", "2m", 0.2496, 0, 0.7401], ["Se", "2n", 0.2567, 0.5, 0.2617]], "relaxed_in": "r²SCAN+rVV10", "starting_structure": "a calculated one from the Alexandria database"}, "ground_state": {"method": "r²SCAN+rVV10", "program": "our DFT code", "energy_above_hull_meV_per_atom": 42, "magnetic_order": "none"}, "notes_on_the_results": {"notes": ["Part of Sn 5p lies far down, among the s bands, which pull its lower mark down to −11.5 eV, and can pull its centre too, which comes out at −3.90 eV, so neither is given as a value."]}, "run_times": {"this_property": ["Our DFT code, r²SCAN+rVV10 single point with density of states, 2 runs (8 atoms, 96 k-points, 832-point k-mesh for the density of states): 25 to 28 s each on 16 vCPUs (AMD EPYC).", "Of these, the runs added for the analysis of the shells (methods run: r²SCAN+rVV10) used 6.7 vCPU-minutes.", "Of these, the runs added for the analysis of the band edges (methods run: r²SCAN+rVV10) used 7.5 vCPU-minutes.", "A calculation may also rest on runs that weren't added for it."]}}